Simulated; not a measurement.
{"title": "H(g) + F* → HF(g), at a surface C atom on otherwise H-covered diamond(111)", "sort": "abstraction by a radical", "process": "epitaxy on diamond from the vapour, or its doping, pretreatment or contamination", "equation": "H(g) + F* → HF(g)", "surface": "H-covered diamond(111): unreconstructed. Each dangling bond bears H, except at the reacting site. The site is two neighbouring top atoms (C and C), of which the first bears F and the second H. The step takes place at the first of those two atoms. In the equation, * marks a group on the surface.", "molecules": ["atomic hydrogen"], "series": [{"series": "abstraction by a radical, as the reaction changes (crystal: diamond; face: (111); cover of the other sites: H; other atom's group: H; at a surface C atom)", "what_changes": "the reaction", "here": "H(g) + F* → HF(g)"}, {"series": "abstraction by a radical, as the face changes (reaction: H(g) + F* → HF(g); crystal: diamond; cover of the other sites: H; other atom's group: H; at a surface C atom)", "what_changes": "the face", "here": "(111)"}], "method": {"slab": "The slab has 6 atomic layers, and was built at the bulk's r²SCAN+rVV10 lattice constants. Its lowest two layers are held, as is the underside's ending of H. The top's reconstruction and cover were chosen, and weren't tested against others. For this record DFT relaxed all but the 48 held atoms of the slab's 128 (C₉₆H₃₁F), in a periodic cell of 10.06 by 10.06 Å at 120° (0.88 nm²) that is 22.5 Å high.", "dft": "Plane-wave PAW DFT in our DFT code, with a cutoff of 570 eV (around which the plane waves fade out), a 2×2 mesh of k-points shifted from Γ by 0.5 and 0.5 of a step, Gaussian smearing of 0.02 eV and a dipole correction. Each gas is one molecule in a box, at the same cutoff. Structures were converged on r²SCAN+rVV10's own forces, to 0.03 eV/Å unless a doubt says otherwise, by our optimiser, in which a learned potential only chooses the next point. Each energy is then a single point with a search for lower electronic states, magnetic ones included. The values in HSE06-D3(BJ), rev-vdW-DF2, RPBE and ωB97M-V are such single points on r²SCAN+rVV10's structures, and not those methods' own minima or saddles. RPBE has no dispersion term, so can put a state that dispersion binds, as it does a large adsorbed molecule, far too high.", "search": "The radical was set down by rule at the most open site, and the path was sought in DFT from there. That came after searches with a learned potential had given no path. Each saddle has a negative curvature in DFT, and was followed down on both sides. Another path, or another reaction altogether, may exist.", "clusters": "A value “on a cluster” is the slab's in ωB97M-V, plus the named method's less ωB97M-V's on C4H10F, which is cut from each structure around the reacting atoms, with H on its 9 cut bonds. A gas is its own cluster. Those runs are our DFT code's, all-electron and scalar-relativistic, with the functionals in x2c-TZVPPall with added diffuse functions, and with no counterpoise correction. CCSD(T) is on restricted Hartree–Fock orbitals, with a frozen core and frozen natural orbitals, in x2c-TZVPPall, and MP2 adds the step to x2c-QZVPPall with diffuse functions, without extrapolating. Whatever the cluster leaves out, such as most of a molecule's binding by dispersion, stays the hybrid's. As a test of the cut, the change from r²SCAN+rVV10 to ωB97M-V in the barrier differs by 0.00 eV between cluster and slab, or 0% of that value.", "zero_point_terms": "They are harmonic, from the vibrations of 6 atoms at and around the reacting bonds, with all the others held. Each is for r²SCAN+rVV10's own states, and needn't suit a method whose value is between others.", "warnings": "The optimiser's points go through the program's interface for dynamics, which can warn of a trajectory's energy whenever the search jumps to an unrelated structure. A real change of electronic state at a given structure shows against its single point, and is then listed as a doubt."}, "known_errors": ["This sort of step missed our check against measurements. Against 3 measured activation energies for an H atom to take hydrogen from silicon or diamond, with zero-point terms added and the lowest of our mechanisms for each, r²SCAN+rVV10 was off by 0.15 eV on average (131% of their mean size), and too low in each. Most of that error is diamond's, as silicon has almost no barrier.", "On our structures, mostly of non-metals, VASP's single points repeated 133 of r²SCAN+rVV10's barriers to 0.008 eV on average (1% of their mean size), and 159 reaction energies to 0.012 eV (1%). A finer k-mesh moved such values by under 0.01 eV on average (under 1%), and by 0.17 eV at most.", "Energies are electronic ones, extrapolated to no smearing, with no zero-point, thermal or entropy terms and no spin–orbit coupling. They hold for this slab and coverage, and the slab's size wasn't varied for this case."], "reacting_bonds": {"site_and_mechanism": "the radical bonds to the F atom", "bonds_to_form": ["H129–F127"], "bonds_to_break": ["C6–F127"]}, "outcome": "One saddle was found on the path.", "values": [{"quantity": "barrier", "definition": "The energy of the saddle less that of the path's start.", "eV": {"r²SCAN+rVV10": 0.67, "CCSD(T) on a cluster": 1.13, "HSE06-D3(BJ)": 0.92, "rev-vdW-DF2": 0.52, "RPBE": 0.62, "ωB97M-V": 1.03}, "agreement": "The slab's 4 methods with dispersion span 0.51 eV, or 76% of r²SCAN+rVV10's value.", "zero_point_term_to_add_eV": {"r²SCAN+rVV10": -0.01}}, {"quantity": "saddle's energy from the gas", "definition": "The energy of the saddle less that of the reactants apart. It's negative where the saddle lies below the gas's level.", "eV": {"r²SCAN+rVV10": 0.63, "CCSD(T) on a cluster": 1.11, "HSE06-D3(BJ)": 0.9, "rev-vdW-DF2": 0.48, "RPBE": 0.66, "ωB97M-V": 1.05}, "agreement": "The slab's 4 methods with dispersion agree on the sign, and span 0.57 eV, or 90% of r²SCAN+rVV10's value. RPBE, without dispersion, has the same sign as r²SCAN+rVV10.", "zero_point_term_to_add_eV": {"r²SCAN+rVV10": 0.01}}, {"quantity": "reverse barrier", "definition": "The energy of the saddle less that of the path's end.", "eV": {"r²SCAN+rVV10": 1.56, "CCSD(T) on a cluster": 1.95, "HSE06-D3(BJ)": 1.81, "rev-vdW-DF2": 1.44, "RPBE": 1.79, "ωB97M-V": 1.79}, "agreement": "The slab's 4 methods with dispersion span 0.37 eV, or 24% of r²SCAN+rVV10's value.", "zero_point_term_to_add_eV": {"r²SCAN+rVV10": -0.16}}, {"quantity": "largest rise", "definition": "Each method's own largest rise from one state to a later one, between the reactants and the products, among the states that it calculated. In r²SCAN+rVV10 it's from the path's start to the saddle.", "eV": {"r²SCAN+rVV10": 0.67, "CCSD(T) on a cluster": 1.13, "HSE06-D3(BJ)": 0.92, "rev-vdW-DF2": 0.52, "RPBE": 0.66, "ωB97M-V": 1.05}, "agreement": "The slab's 4 methods with dispersion span 0.53 eV, or 79% of r²SCAN+rVV10's value.", "zero_point_term_to_add_eV": {"r²SCAN+rVV10": -0.01}}, {"quantity": "adsorption energy", "definition": "The energy of the path's start less that of the reactants apart. It's negative where the gas binds, before it reacts. That state is only where the aimed path led.", "eV": {"r²SCAN+rVV10": -0.04, "CCSD(T) on a cluster": -0.01, "HSE06-D3(BJ)": -0.01, "rev-vdW-DF2": -0.04, "RPBE": 0.03, "ωB97M-V": 0.01}, "agreement": "The slab's 4 methods with dispersion lie on both sides of zero, and span 0.05 eV.", "zero_point_term_to_add_eV": {"r²SCAN+rVV10": 0.01}}, {"quantity": "reaction energy", "definition": "The energy of the products apart less that of the reactants apart. It's negative where the step releases energy. The surface after was relaxed from this path's end, and may not be in its lowest form.", "eV": {"r²SCAN+rVV10": -0.88, "CCSD(T) on a cluster": -0.8, "HSE06-D3(BJ)": -0.89, "rev-vdW-DF2": -0.92, "RPBE": -1.2, "ωB97M-V": -0.71}, "agreement": "The slab's 4 methods with dispersion agree on the sign, and span 0.21 eV, or 24% of r²SCAN+rVV10's value. RPBE, without dispersion, has the same sign as r²SCAN+rVV10.", "zero_point_term_to_add_eV": {"r²SCAN+rVV10": 0.15}}, {"quantity": "reaction energy before anything leaves", "definition": "The energy of the path's end less that of the reactants apart.", "eV": {"r²SCAN+rVV10": -0.93, "CCSD(T) on a cluster": -0.84, "HSE06-D3(BJ)": -0.9, "rev-vdW-DF2": -0.96, "RPBE": -1.14, "ωB97M-V": -0.75}, "agreement": "The slab's 4 methods with dispersion agree on the sign, and span 0.21 eV, or 23% of r²SCAN+rVV10's value. RPBE, without dispersion, has the same sign as r²SCAN+rVV10.", "zero_point_term_to_add_eV": {"r²SCAN+rVV10": 0.17}}, {"quantity": "desorption energy of what leaves", "definition": "The energy of the products apart less that of the path's end. It includes the surface's relaxation afterwards, and no barrier to it was searched for.", "eV": {"r²SCAN+rVV10": 0.05, "CCSD(T) on a cluster": 0.04, "HSE06-D3(BJ)": 0.02, "rev-vdW-DF2": 0.03, "RPBE": -0.06, "ωB97M-V": 0.04}, "agreement": "The slab's 4 methods with dispersion agree on the sign, and span 0.03 eV. RPBE, without dispersion, has the opposite sign to r²SCAN+rVV10.", "zero_point_term_to_add_eV": {"r²SCAN+rVV10": -0.01}}], "rate_constants": {"about": "log₁₀ of rates in s⁻¹ over one saddle at one site, by harmonic transition-state theory. Each takes its method's energies, and r²SCAN+rVV10's quantum vibrations of the atoms that the zero-point terms cover, with those under 50 cm⁻¹ raised to that. The spread is that of the methods with dispersion. It isn't the whole error, since tunnelling, other paths, anharmonic motion and the other atoms' entropy are left out. None is given where a barrier is too low for the theory, or from a molecule that the method binds by under 3kT. They haven't been checked against measurements, and aren't rates of growth or etching.", "tables": [{"of": "From the gas over the saddle. It's for a free site and an ideal gas at 1 Torr, and holds while adsorbed molecules mostly desorb again. None is given where they would mostly fill the site.", "rates": [{"celsius": 700, "log10_per_second": {"r²SCAN+rVV10": 2.6, "CCSD(T) on a cluster": 0.1, "HSE06-D3(BJ)": 1.2, "rev-vdW-DF2": 3.4, "RPBE": 2.5, "ωB97M-V": 0.4}, "spread_in_decades": 3.3}, {"celsius": 900, "log10_per_second": {"r²SCAN+rVV10": 3.2, "CCSD(T) on a cluster": 1.1, "HSE06-D3(BJ)": 2.0, "rev-vdW-DF2": 3.8, "RPBE": 3.1, "ωB97M-V": 1.4}, "spread_in_decades": 2.7}, {"celsius": 1100, "log10_per_second": {"r²SCAN+rVV10": 3.6, "CCSD(T) on a cluster": 1.8, "HSE06-D3(BJ)": 2.6, "rev-vdW-DF2": 4.2, "RPBE": 3.5, "ωB97M-V": 2.1}, "spread_in_decades": 2.4}]}]}, "states": {"about": "All of these are r²SCAN+rVV10's, unless a key names another method. An atom's number is its place in the cell, and a bonded neighbour is any atom within about 1.3 times the sum of the covalent radii, which at a saddle can be a mere contact. Energies count from the surface before the step, with any arriving gas far away. An imaginary wavenumber is from DFT's curvature along a direction that the optimiser's model gave, so its size is a lower limit. Stiff vibrations are the harmonic ones above 1300 cm⁻¹, of the atoms around the reacting bonds alone. Atoms' moments are Hirshfeld's. A slab's gap and edges are those of the whole thin slab at its k-points, surface states and underside included, so they aren't the material's own. Those points omit Γ, so they can overstate even the slab's gap, and serve only to compare states. Where a molecule has no bound empty level, its LUMO is a state of its box. The dipole is the whole cell's, and is positive where its positive end is on top.", "in_order": [{"state": "the surface before the step", "is": "a minimum", "lengths_Å": {"C6–F127": 1.42}, "bonded_neighbours_Å": {"C6": "F127 1.42, C23 1.53, C22 1.53, C18 1.53", "F127": "C6 1.42"}, "bader_charges_e": {"C6": 0.48, "F127": -0.68}, "gap_eV": {"r²SCAN+rVV10": 3.43, "HSE06-D3(BJ)": 3.82}, "band_edges_from_the_vacuum_eV": {"r²SCAN+rVV10": {"highest_filled": -4.3, "lowest_empty": -0.87}, "HSE06-D3(BJ)": {"highest_filled": -4.75, "lowest_empty": -0.93}}, "dipole_e_Å": -0.22}, {"state": "the arriving gas", "is": "an atom of H", "bonded_neighbours_Å": {"H129": "none"}, "bader_charges_e": {"H129": 0.0}, "moments_muB": {"molecule": 1.0, "H129": 1.0}}, {"state": "the path's start", "is": "a minimum", "energy_eV": -0.04, "lengths_Å": {"H129–F127": 2.56, "C6–F127": 1.42}, "bonded_neighbours_Å": {"C6": "F127 1.42, C22 1.53, C23 1.53, C18 1.53", "F127": "C6 1.42", "H129": "none"}, "bader_charges_e": {"C6": 0.47, "F127": -0.68, "H129": 0.01}, "moments_muB": {"cell": 1.0, "H129": 0.95}, "gap_eV": {"r²SCAN+rVV10": 2.0, "HSE06-D3(BJ)": 3.8}, "dipole_e_Å": -0.24}, {"state": "the saddle", "is": "a saddle", "energy_eV": 0.63, "lengths_Å": {"H129–F127": 1.31, "C6–F127": 1.72}, "angles_deg": {"C6–F127–H129": 180}, "imaginary_wavenumber_per_cm": 1127, "bonded_neighbours_Å": {"C6": "C18 1.50, C23 1.50, C22 1.50, F127 1.72", "F127": "C6 1.72", "H129": "none"}, "bader_charges_e": {"C6": 0.15, "F127": -0.61, "H129": 0.13}, "moments_muB": {"cell": 1.0, "H129": 0.58, "C6": 0.2}, "gap_eV": {"r²SCAN+rVV10": 2.53, "HSE06-D3(BJ)": 2.97}, "dipole_e_Å": -0.42}, {"state": "the path's end", "is": "a minimum", "energy_eV": -0.93, "lengths_Å": {"H129–F127": 0.92, "C6–F127": 3.17}, "stiff_vibrations_per_cm": [4071], "bonded_neighbours_Å": {"C6": "C23 1.50, C18 1.50, C22 1.50", "F127": "H129 0.92", "H129": "F127 0.92"}, "bader_charges_e": {"C6": -0.07, "F127": -0.73, "H129": 0.71}, "moments_muB": {"cell": 1.0, "C6": 0.59}, "gap_eV": {"r²SCAN+rVV10": 2.33, "HSE06-D3(BJ)": 2.94}, "dipole_e_Å": 0.23}, {"state": "the surface after the step", "is": "a minimum", "bonded_neighbours_Å": {"C6": "C23 1.50, C22 1.50, C18 1.50"}, "bader_charges_e": {"C6": -0.1}, "moments_muB": {"cell": 1.0, "C6": 0.59}, "gap_eV": {"r²SCAN+rVV10": 2.29, "HSE06-D3(BJ)": 3.02}, "band_edges_from_the_vacuum_eV": {"r²SCAN+rVV10": {"highest_filled": -4.1, "lowest_empty": -1.81}, "HSE06-D3(BJ)": {"highest_filled": -4.49, "lowest_empty": -1.48}}, "dipole_e_Å": -0.12}, {"state": "the leaving gas", "is": "a molecule of HF", "lengths_Å": {"H129–F127": 0.92}, "stiff_vibrations_per_cm": [4094], "bonded_neighbours_Å": {"F127": "H129 0.92", "H129": "F127 0.92"}, "bader_charges_e": {"F127": -0.72, "H129": 0.72}, "homo_lumo_gap_eV": {"r²SCAN+rVV10": 9.73, "HSE06-D3(BJ)": 10.74}}]}, "structures": {"about": "Positions in Å of the reacting groups and the atoms that hold them, with the vacuum along +z. The slab is periodic in its plane, so two bonded atoms may be printed a cell apart. The minima and saddles are r²SCAN+rVV10's.", "the path's start": "C6 2.52 2.90 11.66; C18 2.52 1.45 11.19; C22 1.25 3.63 11.19; C23 3.78 3.63 11.19; F127 2.51 2.91 13.08; H129 3.07 2.05 15.43", "the saddle": "C6 2.52 2.90 11.58; C18 2.52 1.45 11.20; C22 1.26 3.63 11.20; C23 3.77 3.63 11.20; F127 2.52 2.90 13.31; H129 2.52 2.90 14.62", "the path's end": "C6 2.52 2.90 11.58; C18 2.52 1.46 11.21; C22 1.26 3.63 11.21; C23 3.77 3.63 11.21; F127 2.55 2.90 14.74; H129 2.53 2.91 15.67"}, "run_times": ["relaxations with the learned potential PET-MAD and D3(BJ) (128 atoms): 33 s on 8 vCPUs (AMD EPYC).", "search for the step's paths with the learned potential PET-MAD and D3(BJ), 2 runs (129 atoms): 2,463 to 6,858 s each on 16 vCPUs (AMD EPYC).", "search for the lowest product with the learned potential PET-MAD and D3(BJ), 2 runs (129 atoms): 107 to 161 s each on 16 vCPUs (AMD EPYC, Intel Xeon).", "r²SCAN+rVV10 relaxation in our DFT code, with the learned potential PET-MAD choosing the steps, 4 runs (127 to 128 atoms): 37 to 260 s each on 16 vCPUs (AMD EPYC, Intel Xeon).", "r²SCAN+rVV10 single point in our DFT code, with a search for lower electronic states, 7 runs (127 to 129 atoms): 60 to 165 s each on 16 vCPUs (AMD EPYC, Intel Xeon).", "r²SCAN+rVV10 relaxation of a molecule in our DFT code, with the learned potential PET-MAD choosing the steps, 3 runs (1 to 2 atoms): 14 to 53 s each on 8 vCPUs (AMD EPYC, Intel Xeon).", "r²SCAN+rVV10 single point of a molecule in our DFT code, with a search for lower electronic states, 3 runs (1 to 2 atoms): 15 to 44 s each on 8 vCPUs (AMD EPYC).", "rev-vdW-DF2 single point of a molecule in our DFT code, with a search for lower electronic states, 3 runs (1 to 2 atoms): 12 to 23 s each on 8 vCPUs (AMD EPYC, Intel Xeon).", "RPBE single point of a molecule in our DFT code, with a search for lower electronic states, 3 runs (1 to 2 atoms): 6 to 16 s each on 8 vCPUs (AMD EPYC).", "HSE06-D3(BJ) single point of a molecule in our DFT code, with a search for lower electronic states, 3 runs (1 to 2 atoms): 13 to 19 s each on 8 vCPUs (AMD EPYC, Intel Xeon).", "ωB97M-V single point of a molecule in our DFT code, with a search for lower electronic states, 3 runs (1 to 2 atoms): 33 to 42 s each on 8 vCPUs (AMD EPYC).", "rev-vdW-DF2 single point in our DFT code, with a search for lower electronic states, 3 runs (127 to 128 atoms): 53 to 131 s each on 16 vCPUs (Intel Xeon, Intel Xeon 6975P-C).", "RPBE single point in our DFT code, with a search for lower electronic states, 3 runs (127 to 128 atoms): 38 to 79 s each on 16 vCPUs (AMD EPYC 9755, Intel Xeon, Intel Xeon 6975P-C).", "HSE06-D3(BJ) single point in our DFT code, with a search for lower electronic states, 2 runs (127 to 128 atoms): 15 to 18 s each on one H100.", "ωB97M-V single point in our DFT code, with a search for lower electronic states, 3 runs (127 to 128 atoms): 28 to 40 s each on one H100.", "r²SCAN+rVV10 force constants by finite differences in our DFT code, 7 runs (127 to 129 atoms): 162 to 1,801 s each on 16 vCPUs (AMD EPYC, Intel Xeon).", "r²SCAN+rVV10 force constants by finite differences in our DFT code, 3 runs (1 to 2 atoms): 29 to 52 s each on 8 vCPUs (AMD EPYC, Intel Xeon).", "r²SCAN+rVV10 search for saddles and their ends in our DFT code, with the learned potential PET-MAD choosing the steps (129 atoms): 769 s on 16 vCPUs (AMD EPYC).", "HSE06-D3(BJ) single point in our DFT code, with a search for lower electronic states (128 atoms): 571 s on 16 vCPUs (Intel Xeon).", "rev-vdW-DF2 single points on 4 structures in our DFT code, with a search for lower electronic states (129 atoms): 361 s on 16 vCPUs (AMD EPYC).", "RPBE single points on 4 structures in our DFT code, with a search for lower electronic states (129 atoms): 286 s on 16 vCPUs (AMD EPYC).", "HSE06-D3(BJ) single points on 4 structures in our DFT code, with a search for lower electronic states (129 atoms): 1,039 s on 16 vCPUs (AMD EPYC).", "ωB97M-V single points on 4 structures in our DFT code, with a search for lower electronic states (129 atoms): 150 s on one H100.", "single points of a molecule or a capped cluster in HSE06-D3(BJ), ωB97M-V, r²SCAN+rVV10, in a triple-zeta basis, in our DFT code, 7 runs (1 to 15 atoms): 3 to 10 s each on 8 vCPUs (AMD EPYC).", "CCSD(T) of a molecule or a capped cluster in a triple-zeta basis, with MP2 in a quadruple-zeta one, in our DFT code, 7 runs (1 to 15 atoms): 2 to 127 s each on 8 vCPUs (AMD EPYC)."]}